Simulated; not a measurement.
{"formula": "Sc2Zr3Rh2", "space_group": "C2/m", "property": "plasma frequency and Fermi velocity", "method": {"name": "r²SCAN", "program": "The DFT code and BoltzTraP2 26.3.1", "known_error": "In our tests on 28 metals, its plasma frequencies missed the measured ones by 13% in the median and were mostly too high, most of all in the magnets Fe and FeSn, at 1.7 and 2.6 times the measured."}, "notes": ["BoltzTraP2 interpolated the bands from 1009 irreducible k-points. The sums over the Fermi surface are at 300 K, without spin–orbit coupling. The plasma frequency is Drude's, unscreened. All electrons are taken to have one mean free path λ, which isn't calculated. Correlations that make electrons heavier are left out."], "values": {"plasma_frequency_eV": 2.69, "rms_fermi_velocity_1e5_m_per_s": 2.35, "resistivity_times_mean_free_path_1e-16_ohm_m2": 17.5, "lowest_plasma_frequency_eV": 2.18, "highest_plasma_frequency_eV": 3.02, "resistivity_times_mean_free_path_along_best_axis_1e-16_ohm_m2": 14.7, "resistivity_times_mean_free_path_along_worst_axis_1e-16_ohm_m2": 23.7}, "structure": {"cell": {"a": 11.371, "b": 3.437, "c": 8.228, "beta": 114.09}, "sites": [["Sc", "4i", 0.3488, 0, 0.1928], ["Zr", "2a", 0, 0, 0], ["Zr", "4i", 0.116, 0, 0.4463], ["Rh", "4i", 0.3364, 0, 0.7676]], "relaxed_in": "r²SCAN", "starting_structure": "a calculated one from the Alexandria database"}, "ground_state": {"method": "r²SCAN", "program": "dft", "energy_above_hull_meV_per_atom": 99, "magnetic_order": "none"}, "notes_on_the_results": {"notes": ["The plasma frequency is 3.02 eV along b, 2.79 at 11° from the normal to the ab plane and 2.18 at 11° from a, with a root mean square of 2.69. On their own k-mesh, these sums have 1.05 states per eV and atom at the Fermi level.", "The resistivity times λ is 14.7 × 10⁻¹⁶ Ω m² along b, 16.2 at 15° from the normal to the ab plane and 23.7 at 15° from a, with a harmonic mean of 17.5."]}, "run_times": {"this_property": ["r²SCAN single point with band energies, 5 runs (7 atoms, 288 k-points): from 9 s (bands at 392 k-points) to 43 s (bands at 1,009 k-points) on 16 vCPUs (Intel Xeon), summing to 99 s.", "BoltzTraP2, band interpolation and Boltzmann transport, 3 runs (7 atoms, 7 bands): from 4 s (137 irreducible k-points) to 5 s (1,009 irreducible k-points) on 4 vCPUs (AMD EPYC), summing to 13 s.", "Together these used 27 vCPU-minutes."]}}